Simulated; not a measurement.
{"material": "amorphous SiO₂/largely crystalline HfO₂ with an oxide layer of 50% Al and 50% P", "family": "dipole layers between amorphous silica and largely crystalline hafnia", "design": {"dopant": "P", "codopant": "Al", "share": 50}, "added_cations_1e14_per_cm2": {"Al": 3.63, "P": 3.63}, "method": "Learned potentials made this structure. NEP89 quenched the two films, and PET-MAD relaxed them, and then, with every mass set to 25 u, melted the middle of the stack at 5000 K, held it at 3200 K for 4.5 ps, cooled it to 1400 K in 9 ps and then to 100 K, and relaxed it. r²SCAN at 500 eV (PAW, Γ point, dipole correction) then relaxed it for up to 12 steps, towards 0.12 eV/Å. Atoms tagged 0 stayed where the potentials put them, and those tagged 2 moved as one body. The undoped stacks' and crystalline oxides' values were calculated beforehand in the DFT code, with the same PAW files. A threshold shift is the vacuum step of a blank, which is the same stack with a layer of HfO₂, less this stack's. In trials with P alone, no chain of bonds joined the silica to the hafnia in 3 of 16 cells. The shift of such a cell is that of two separate faces with the oxide between them, and not of a bonded gate stack.", "check_against_measurements": "This method missed its check: for six elements, differences between mean shifts were 0.32 V off, where 0.25 was allowed and predicting no change gives 0.44. That supports a large change's direction, and not its size. The other quantities are unchecked. Measured with Al alone, in other stacks: +40 mV for each 10¹⁴/cm² (Suarez-Segovia et al., IEEE Electron Device Letters), and +0.12 V for 0.56 nm of its oxide (Zheng et al., IEEE Transactions on Electron Devices, 2022). No measured shift was compared for P.", "limits": "There is no silicon channel, gate metal or fixed charge, and the layer was put at the interface by hand. The potentials have no explicit long-range electrostatics. PET-MAD's energies favour large dipoles more than r²SCAN's do, so it probably exaggerates differences between layers. The slab's free faces can set its gap. The melt's height is fixed by an assumed volume for each oxide, which the added thickness mostly repeats.", "note": "This is one small glass. Its step scatters from glass to glass by 0.6 to 1.2 V, depending on the layer, so only the mean of many is a prediction. A state's shares are as the DFT code divides it among the atoms, and another division would give other shares.", "zero_of_the_shifts": "The blank only adds HfO₂ to HfO₂, which should shift nothing, yet its vacuum step lies 0.26 ± 0.05 V from that of the stack with no layer, for an unknown cause. So the zero of these shifts is unsure by about that much, and those from the blank were mostly more negative than the measured ones. This layer's mean shift is negative from the blank and positive from the stack with no layer, so the calculation doesn't show which way it moves a threshold.", "threshold_shift_of_all_cells_V": {"mean": -0.025, "standard_error": 0.11, "cells": 124, "mean_from_the_stack_with_no_layer": 0.246}, "r2SCAN": {"vacuum_step_hafnia_less_silica_eV": 0.141, "slab_gap_eV": 3.95, "highest_filled_state_shares": {"O": 0.93, "Si": 0.0, "Hf": 0.02, "Al": 0.04, "P": 0.0}, "lowest_empty_state_shares": {"O": 0.67, "Si": 0.32, "Hf": 0.0, "Al": 0.01, "P": 0.0}, "threshold_shift_V": -1.963, "largest_force_left_eV_per_angstrom": 0.11, "dopants": {"Al": {"effective_coordination_number": 3.84, "oxygen_bond_angstrom": 1.76, "share_of_its_oxygens_on_Si": 0.21, "share_of_its_oxygens_on_Hf": 0.43}, "P": {"effective_coordination_number": 3.88, "oxygen_bond_angstrom": 1.533, "share_of_its_oxygens_on_Si": 0.31, "share_of_its_oxygens_on_Hf": 0.38}}, "Si_O_Si_bridges": 44, "oxygens_on_one_Si": 8, "O_O_bonds": 0}, "structure_from_the_learned_potentials": {"cell_angstrom": [10.5, 10.5, 29.0], "elements": "O O Si O O O O O O Si Si Si Si O O Si O Si O O O Si Si O O Si O O Si O O O O Si O Si Si O O Si O O O O O O O O Si O O O Si O O O O Si Si Si Si O Si Si O O O O O Si O O Hf O O Hf O Hf Hf O O O Hf Hf O O Hf O Hf O Hf O O O Hf O Hf O O O O O Hf O O O O O O O O O O O O O O O O Hf O O Hf Hf O O O Hf O O Hf Hf O O O Hf O O Hf Hf O Hf Hf Hf O O Al O O O O O Al P O O Al O P O O O Al O O P O P", "tags": "110010010100100011101110111010101001111001101001011001010110000100111010212121212121211122222212111112212222111211112111111211222211222212212122111111111111111111111111", "positions_angstrom": [[0.402, 3.589, 11.985], [4.233, 8.544, 9.751], [0.344, 5.976, 6.085], [9.718, 9.804, 5.274], [4.481, 1.995, 9.85], [4.152, 6.838, 7.772], [7.251, 0.693, 5.158], [9.94, 5.869, 10.412], [0.529, 8.757, 7.392], [6.556, 10.005, 11.377], [0.458, 9.596, 8.764], [3.5, 6.407, 6.345], [3.471, 5.497, 11.229], [6.832, 5.11, 6.635], [0.654, 3.058, 7.817], [5.507, 4.121, 6.504], [6.689, 10.213, 9.732], [9.044, 8.754, 11.045], [7.769, 5.576, 8.995], [6.113, 8.684, 7.778], [1.956, 2.439, 10.08], [5.193, 3.405, 9.575], [8.343, 5.988, 10.449], [4.323, 5.068, 5.888], [10.34, 8.192, 11.983], [2.898, 9.086, 10.484], [2.261, 6.326, 10.591], [5.189, 3.599, 8.012], [0.678, 2.099, 9.13], [5.562, 2.706, 5.632], [7.605, 5.172, 11.663], [8.28, 10.356, 7.361], [6.021, 0.821, 12.135], [6.818, 10.139, 8.044], [4.544, 0.043, 5.242], [3.226, 1.686, 10.781], [5.13, 1.826, 13.043], [5.628, 8.823, 12.082], [9.627, 9.377, 9.681], [5.759, 1.071, 5.795], [3.595, 9.379, 7.392], [4.51, 6.417, 12.062], [6.634, 3.265, 10.285], [9.48, 6.137, 7.015], [3.653, 1.925, 12.341], [8.721, 3.647, 7.365], [3.735, 7.748, 5.383], [1.531, 8.772, 9.697], [0.486, 8.895, 5.758], [9.922, 2.095, 10.182], [8.019, 7.555, 10.713], [1.92, 6.02, 6.563], [4.563, 8.34, 8.196], [8.381, 2.744, 12.227], [1.916, 9.595, 5.313], [4.336, 4.609, 10.229], [0.292, 7.362, 5.189], [4.367, 7.936, 12.594], [7.099, 3.633, 11.795], [8.717, 0.44, 5.89], [3.476, 9.358, 5.764], [0.119, 4.393, 5.606], [10.071, 3.192, 6.6], [9.858, 2.35, 11.778], [9.642, 1.796, 5.888], [0.574, 0.648, 8.388], [4.038, 7.84, 14.208], [2.874, 0.159, 10.595], [5.912, 3.266, 12.87], [8.234, 5.179, 7.502], [8.116, 9.797, 11.855], [5.866, 0.78, 7.391], [6.705, 6.092, 22.316], [4.963, 5.863, 18.163], [4.956, 7.205, 22.024], [3.397, 7.289, 18.445], [6.703, 4.719, 23.788], [4.905, 4.504, 19.724], [1.457, 3.428, 23.416], [8.544, 10.307, 17.544], [3.207, 4.719, 23.786], [8.16, 8.157, 19.308], [8.456, 8.678, 23.411], [8.515, 2.91, 16.284], [1.458, 9.933, 21.829], [3.341, 0.784, 20.227], [8.248, 4.323, 19.625], [8.672, 3.05, 18.181], [3.204, 6.092, 22.313], [3.205, 9.969, 23.787], [10.206, 0.845, 22.311], [10.206, 4.721, 23.788], [3.206, 2.278, 23.842], [6.706, 7.528, 23.84], [1.484, 10.418, 19.635], [1.457, 4.683, 21.832], [6.69, 7.041, 18.435], [0.648, 3.396, 19.002], [8.418, 5.776, 18.11], [3.202, 3.514, 19.372], [6.784, 1.938, 16.188], [8.454, 4.683, 21.833], [8.456, 3.428, 23.415], [10.116, 5.733, 20.186], [10.206, 2.28, 23.84], [3.205, 7.528, 23.838], [4.956, 1.956, 22.025], [10.206, 7.531, 23.839], [9.829, 9.877, 14.447], [2.426, 3.649, 16.834], [9.022, 7.444, 14.434], [8.454, 9.933, 21.828], [10.134, 0.788, 20.223], [1.477, 6.468, 18.418], [5.011, 0.467, 17.152], [5.286, 8.424, 18.782], [8.455, 7.207, 22.024], [0.059, 8.972, 19.391], [6.732, 5.861, 20.161], [8.372, 9.132, 16.011], [3.328, 6.031, 20.196], [7.733, 4.492, 15.504], [8.785, 6.091, 15.924], [6.705, 0.842, 22.315], [10.358, 4.925, 16.109], [6.667, 0.321, 19.971], [10.205, 9.971, 23.781], [1.457, 8.678, 23.412], [4.955, 9.93, 21.83], [1.457, 1.96, 22.025], [8.595, 10.132, 19.554], [1.525, 4.879, 19.764], [4.957, 4.681, 21.83], [6.706, 2.278, 23.841], [6.706, 9.969, 23.786], [4.956, 8.676, 23.414], [2.95, 9.027, 19.216], [8.455, 1.959, 22.024], [3.205, 0.842, 22.316], [10.03, 7.241, 18.71], [1.455, 7.208, 22.023], [4.831, 10.329, 19.258], [10.205, 6.093, 22.316], [4.957, 3.427, 23.413], [2.748, 4.434, 12.282], [2.581, 5.949, 15.149], [0.694, 6.66, 11.267], [1.505, 0.706, 14.572], [6.501, 3.379, 19.654], [2.972, 8.541, 12.0], [1.372, 3.74, 14.226], [0.783, 5.848, 12.873], [10.431, 8.259, 13.838], [5.827, 0.791, 15.886], [6.63, 10.084, 15.378], [1.744, 0.98, 18.065], [2.04, 2.666, 18.161], [3.14, 7.943, 16.502], [0.086, 0.801, 14.273], [4.982, 1.299, 14.614], [1.545, 8.113, 14.496], [10.337, 1.104, 12.708], [1.554, 4.6, 15.777], [9.684, 1.765, 15.065], [9.802, 7.81, 16.834], [2.788, 7.455, 15.108], [7.217, 7.54, 16.521], [1.33, 4.411, 12.901]]}, "structure_after_r2SCAN": {"cell_angstrom": [10.5, 10.5, 29.0], "elements": "O O Si O O O O O O Si Si Si Si O O Si O Si O O O Si Si O O Si O O Si O O O O Si O Si Si O O Si O O O O O O O O Si O O O Si O O O O Si Si Si Si O Si Si O O O O O Si O O Hf O O Hf O Hf Hf O O O Hf Hf O O Hf O Hf O Hf O O O Hf O Hf O O O O O Hf O O O O O O O O O O O O O O O O Hf O O Hf Hf O O O Hf O O Hf Hf O O O Hf O O Hf Hf O Hf Hf Hf O O Al O O O O O Al P O O Al O P O O O Al O O P O P", "tags": "110010010100100011101110111010101001111001101001011001010110000100111010212121212121211122222212111112212222111211112111111211222211222212212122111111111111111111111111", "positions_angstrom": [[0.328, 3.893, 11.842], [4.268, 8.597, 9.736], [0.344, 5.976, 6.085], [9.718, 9.804, 5.274], [4.536, 2.122, 9.912], [4.152, 6.838, 7.772], [7.251, 0.693, 5.158], [10.063, 6.181, 10.222], [0.529, 8.757, 7.392], [6.609, 10.15, 11.354], [0.458, 9.596, 8.764], [3.5, 6.407, 6.345], [3.574, 5.643, 11.087], [6.832, 5.11, 6.635], [0.654, 3.058, 7.817], [5.507, 4.121, 6.504], [6.711, 10.286, 9.704], [9.067, 8.859, 11.033], [7.814, 5.662, 8.978], [6.113, 8.684, 7.778], [1.972, 2.471, 10.068], [5.293, 3.488, 9.576], [8.47, 6.125, 10.388], [4.323, 5.068, 5.888], [10.45, 8.43, 11.867], [2.952, 9.177, 10.46], [2.419, 6.486, 10.377], [5.189, 3.599, 8.012], [0.702, 2.107, 9.12], [5.562, 2.706, 5.632], [7.842, 5.21, 11.584], [8.28, 10.356, 7.361], [6.06, 0.962, 12.098], [6.818, 10.139, 8.044], [4.544, 0.043, 5.242], [3.262, 1.776, 10.798], [5.202, 2.014, 12.996], [5.695, 8.95, 12.01], [9.599, 9.392, 9.606], [5.759, 1.071, 5.795], [3.595, 9.379, 7.392], [4.56, 6.538, 12.011], [6.773, 3.335, 10.194], [9.48, 6.137, 7.015], [3.69, 2.022, 12.351], [8.721, 3.647, 7.365], [3.735, 7.748, 5.383], [1.543, 8.817, 9.731], [0.486, 8.895, 5.758], [9.935, 2.191, 10.133], [8.04, 7.646, 10.76], [1.92, 6.02, 6.563], [4.563, 8.34, 8.196], [8.44, 2.768, 12.207], [1.916, 9.595, 5.313], [4.538, 4.78, 10.162], [0.292, 7.362, 5.189], [4.453, 8.06, 12.529], [7.224, 3.717, 11.711], [8.717, 0.44, 5.89], [3.476, 9.358, 5.764], [0.119, 4.393, 5.606], [10.071, 3.192, 6.6], [9.939, 2.525, 11.716], [9.642, 1.796, 5.888], [0.574, 0.648, 8.388], [4.199, 8.046, 14.132], [2.95, 0.245, 10.526], [5.966, 3.446, 12.714], [8.234, 5.179, 7.502], [8.174, 9.954, 11.808], [5.866, 0.78, 7.391], [7.042, 6.664, 22.079], [5.273, 6.406, 17.945], [5.293, 7.777, 21.788], [3.716, 7.823, 18.27], [7.041, 5.291, 23.551], [5.23, 5.044, 19.495], [1.795, 4.0, 23.179], [8.857, 10.802, 17.318], [3.544, 5.291, 23.55], [8.483, 8.689, 19.071], [8.794, 9.25, 23.175], [8.875, 3.392, 16.12], [1.796, 10.506, 21.592], [3.657, 1.362, 19.995], [8.572, 4.836, 19.422], [8.961, 3.5, 18.018], [3.542, 6.664, 22.077], [3.543, 10.541, 23.551], [10.543, 1.417, 22.075], [10.543, 5.294, 23.552], [3.543, 2.85, 23.606], [7.043, 8.1, 23.604], [1.807, 10.928, 19.413], [1.795, 5.255, 21.595], [6.993, 7.57, 18.256], [0.991, 3.924, 18.749], [8.721, 6.268, 17.908], [3.532, 4.07, 19.101], [7.114, 2.366, 15.956], [8.791, 5.255, 21.596], [8.794, 4.0, 23.179], [10.443, 6.28, 19.952], [10.543, 2.852, 23.603], [3.542, 8.1, 23.602], [5.293, 2.529, 21.789], [10.543, 8.103, 23.603], [10.034, 10.192, 14.294], [2.707, 3.994, 16.526], [9.195, 7.719, 14.19], [8.792, 10.505, 21.591], [10.471, 1.326, 19.986], [1.784, 6.978, 18.189], [5.356, 0.989, 17.108], [5.603, 8.954, 18.563], [8.793, 7.78, 21.788], [0.378, 9.502, 19.107], [7.05, 6.398, 19.945], [8.626, 9.582, 15.856], [3.645, 6.57, 19.967], [7.886, 4.895, 15.371], [8.942, 6.48, 15.74], [7.043, 1.414, 22.078], [10.443, 5.101, 15.92], [7.031, 0.873, 19.791], [10.542, 10.543, 23.545], [1.794, 9.25, 23.175], [5.293, 10.502, 21.594], [1.795, 2.532, 21.788], [8.937, 10.666, 19.338], [1.843, 5.408, 19.53], [5.294, 5.253, 21.593], [7.044, 2.85, 23.605], [7.044, 10.541, 23.55], [5.294, 9.248, 23.177], [3.294, 9.525, 19.118], [8.793, 2.531, 21.787], [3.543, 1.415, 22.079], [10.344, 7.759, 18.464], [1.793, 7.78, 21.786], [5.173, 10.831, 19.186], [10.542, 6.666, 22.079], [5.294, 3.999, 23.177], [2.762, 4.527, 12.004], [2.601, 6.326, 15.072], [0.866, 6.974, 11.028], [1.746, 0.962, 14.497], [6.816, 3.924, 19.449], [3.024, 8.635, 11.962], [1.459, 4.053, 14.03], [0.965, 6.137, 12.63], [10.603, 8.562, 13.696], [6.124, 1.233, 15.803], [6.85, 10.477, 15.292], [2.066, 1.466, 17.844], [2.388, 3.146, 17.951], [3.275, 8.393, 16.343], [0.338, 1.096, 14.174], [5.153, 1.637, 14.589], [1.717, 8.494, 14.321], [10.636, 1.361, 12.588], [1.672, 4.892, 15.593], [9.936, 2.093, 14.9], [10.088, 8.213, 16.557], [2.896, 7.806, 15.003], [7.486, 7.965, 16.319], [1.374, 4.665, 12.684]]}, "run_times": ["melt and quench of 2 cells with the learned potential PET-MAD, 64 runs (168 atoms): 2,604 to 7,128 s each on 4 vCPUs (AMD EPYC, Intel Xeon).", "r²SCAN relaxation, 127 runs (168 atoms): 114 to 1,436 s each on 16 vCPUs (AMD EPYC, Intel Xeon).", "HSE06 single point, 4 runs (168 atoms): 409 to 771 s each on 16 vCPUs (AMD EPYC, Intel Xeon)."]}